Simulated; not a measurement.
{"formula": "Ca3Y5S8", "space_group": "R-3m", "property": "optical response and colour of a metal", "method": {"name": "r²SCAN", "program": "dft", "known_error": "In our tests on 21 metals, its reflectance near 633 nm missed the measured one by 4 percentage points in the median, but by 19 to 28 in copper, TiN and AuAl₂, and in an earlier test by 38 in VN."}, "notes": ["The spectrum is that of independent particles, without local fields or spin–orbit coupling. The free electrons' damping isn't calculated, but taken as 0.1 eV. The transitions between bands are smeared by 0.1 eV, and their lifetimes, which would smooth peaks and dips, are left out.", "A reflectance is a flat surface's at normal incidence, and the colour is that of its mirror reflection in daylight. They and ε are means over polarisations. The film is free-standing and has that mean ε, and the sunlight is AM1.5G. The sphere is far smaller than the wavelength, and a value for a range is a mean over photon energy. The dip is the lowest clear local minimum from 390 to 750 nm, and its place is only rough.", "The lowest plasmon is taken as the first energy at which ε₁ rises through zero with an ε₂ under 2, or under 5 if that zero is sharp. The strongest peak of energy loss can lie far higher."], "values": {"unscreened_plasma_energy_of_free_electrons_eV": 4.51, "least_unscreened_plasma_energy_over_polarisations_eV": 4.21, "polarisation_of_plasmon_and_onset": "none, as they are those of the mean ε", "lowest_plasmon_eV": 2.45, "interband_onset_eV": null, "width_of_clear_window_above_plasmon_eV": 1.49, "reflectance_percent": {"450 nm": 3, "550 nm": 43, "633 nm": 71, "650 nm": 74}, "permittivity_at_633_nm": {"ε1": -3.0, "ε2": 1.3}, "dip_in_reflectance": {"wavelength_nm": 450, "reflectance_percent": 3}, "interband_ε2": {"0.5 eV": 30, "0.75 eV": 15, "1 eV": 6.5, "1.25 eV": 2.7, "1.5 eV": 1.4, "2 eV": 1.0, "3 eV": 0.71, "5 eV": 3.3}, "plasmonic_quality_−ε1/ε2_at_633_nm": 2.2, "colour_CIELAB": {"L*": 72, "a*": 14, "b*": 79, "C*": 81}, "sunlight_absorbed_by_an_opaque_piece_percent": 36, "daylight_through_a_10_nm_film_percent": 87, "width_of_hyperbolic_range_eV": 0.0, "absorption_of_a_small_sphere_in_water_um2_per_um3": {"400 to 700 nm": 43, "700 to 1350 nm": 11}, "mean_interband_ε2_from_800_to_2500_nm": 9.3}, "structure": {"cell": {"a": 7.866, "c": 19.38}, "sites": [["Ca", "9d", 0.5, 0, 0.5], ["Y", "3a", 0, 0, 0], ["Y", "3b", 0, 0, 0.5], ["Y", "9e", 0.5, 0, 0], ["S", "6c", 0, 0, 0.2515], ["S", "18h", 0.1661, 0.8339, 0.584]], "relaxed_in": "r²SCAN", "starting_structure": "a calculated one from the Alexandria database"}, "ground_state": {"method": "r²SCAN", "program": "dft", "energy_above_hull_meV_per_atom": 17, "magnetic_order": "none"}, "notes_on_the_results": {"notes": ["The free electrons' plasma energy is 4.51 eV (4.6 across c and 4.2 along c). With the transitions between bands, the lowest plasmon lies at 2.45 eV, where the mean ε₁ rises through zero and ε₂, with the free electrons' part, is 0.95. By axis, the lowest plasmons are: 2.46 eV across c and 2.45 eV along c.", "The mean ε₂ of the transitions between bands is already over 1 at 0.3 eV, the lowest energy that is looked at, so no onset is given. But it falls under 1 higher up. Counting only energies below 5 eV, it stays there longest from 2.06 eV, and that stretch ends at 3.95 eV. It stays under 1 from the plasmon up to 3.95 eV, which is a clear window of 1.49 eV.", "At 633 nm, by axis, ε is −3.0 + 0.99i across c and −2.8 + 2.0i along c. Depending on the polarisation, it reflects 76% across c and 59% along c, a contrast of 17 points.", "Between 0.5 and 5 eV, a small sphere of it in water absorbs with its most prominent peak at 1.91 eV, where its cross-section for each volume is 168 μm² per μm³ and ε is −3.5 + 1.0i for the polarisation that absorbs most. The sphere's plasmon needs ε₁ near −3.5 and a small ε₂."]}, "run_times": {"this_property": ["r²SCAN single point with independent-particle optics (16 atoms, 6×6×6 k-mesh, 206 bands, k·p interpolation between the k-points): 2.5 min on 4 vCPUs (AMD EPYC)."]}}